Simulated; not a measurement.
{"formula": "Y3Mg3CuGaAl", "space_group": "P-6", "property": "relaxed structure and formation energy", "method": {"name": "r²SCAN", "program": "dft", "known_error": "On alloys and other crystals with few anions or none in our tests, it missed measured formation enthalpies by 0.05 eV per atom and volumes by 1.5% on average. Its competing phases and elements may have used any of our builds. Put on one zero, their energies agreed within 0.13 meV per atom in nine of ten, but about one magnetic run in fifty ended in another state."}, "notes": ["A learned potential took the relaxation's first steps, and DFT finished it. No distortion of lower symmetry was looked for, except any that an order of spins or orbitals brings, so the crystal may be unstable against one.", "The hull is built from a list of measured and predicted phases of these elements, in the same method. Most of those were relaxed by a learned potential and then loosely by DFT, which in a few left the potential's cell as it was.", "In our tests the cohesive energies of 22 transition metals missed by 0.4 eV per atom on average, and a compound carries its elements' errors in proportion.", "The states at the Fermi level are averaged over about 0.1 eV.", "Our list of phases has no other structure of this formula, so none was compared."], "values": {"formation_energy_eV_per_atom": -0.406, "energy_above_hull_meV_per_atom": 0, "cohesive_energy_eV_per_atom": 3.5, "band_gap_eV": 0.0, "states_at_fermi_level_per_eV_per_atom": 0.4, "unenhanced_sommerfeld_coefficient_mJ_per_K2_per_mol_of_atoms": 0.95, "density_g_per_cm3": 4.1, "volume_Å3_per_atom": 22.48, "magnetic_order": "none", "dimensions_of_bonding": 3, "is_polar": false, "nearest_neighbours_Å": {"Mg–Cu": 2.79, "Mg–Ga": 2.85, "Mg–Al": 2.87, "Y–Cu": 3.04}, "neighbours": {"Y": "1 Cu at 3.04 Å, 2 Ga at 3.07 Å, 2 Al at 3.12 Å and 6 Mg (2 at 3.35, 2 at 3.39 and 2 at 3.43 Å)", "Mg": "2 Cu at 2.79 Å, 1 Ga at 2.85 Å, 1 Al at 2.87 Å, 2 Mg at 3.05 Å and 6 Y (2 at 3.35, 2 at 3.39 and 2 at 3.43 Å)", "Cu": "6 Mg at 2.79 Å and 3 Y at 3.04 Å", "Ga": "3 Mg at 2.85 Å and 6 Y at 3.07 Å", "Al": "3 Mg at 2.87 Å and 6 Y at 3.12 Å"}, "shortest_distances_of_other_pairs_Å": {"Y–Y": 3.78}, "lowest_mixture_of_other_formulas": [{"formula": "Y3Mg3CuGa2", "space_group": "P-62m", "share_of_atoms": 0.5, "formation_energy_eV_per_atom": -0.483, "structure_is_from": "OQMD"}, {"formula": "YMg2", "space_group": "P6_3/mmc", "share_of_atoms": 0.167, "formation_energy_eV_per_atom": -0.108, "structure_is_from": "the Materials Project"}, {"formula": "YCuAl", "space_group": "P-62m", "share_of_atoms": 0.167, "formation_energy_eV_per_atom": -0.483, "structure_is_from": "the Materials Project"}, {"formula": "YMgAl", "space_group": "P-62m", "share_of_atoms": 0.167, "formation_energy_eV_per_atom": -0.364, "structure_is_from": "the Materials Project"}], "energy_above_that_mixture_meV_per_atom": -5}, "structure": {"cell": {"a": 7.353, "c": 4.322}, "sites": [["Y", "3j", 0.006, 0.4158, 0], ["Mg", "3k", 0.0011, 0.7612, 0.5], ["Cu", "1a", 0, 0, 0], ["Ga", "1d", "1/3", "2/3", 0.5], ["Al", "1f", "2/3", "1/3", 0.5]], "relaxed_in": "r²SCAN", "before_relaxation": {"source": "a calculated one from the Open Quantum Materials Database", "space_group": "P-6", "cell": {"a": 7.374, "c": 4.292}, "sites": [["Y", "3j", 0.0052, 0.4152, 0], ["Mg", "3k", 0.0001, 0.7595, 0.5], ["Cu", "1a", 0, 0, 0], ["Ga", "1d", "1/3", "2/3", 0.5], ["Al", "1f", "2/3", "1/3", 0.5]]}}, "notes_on_the_results": {"notes": ["The formation energy is relative to hcp Y (ferromagnetic in r²SCAN, unlike the real metal; the moments lower that metal by about 40 meV per Y atom), hcp Mg, fcc Cu, α-Ga and fcc Al.", "No lower state came from starting with parallel or opposed spins."]}, "run_times": {"relaxation_and_ground_state": ["The learned potential PET-MAD, first guess at the structure, which DFT may not use (9 atoms): 15 s on 4 vCPUs (Intel Xeon).", "r²SCAN single point, 7 runs (9 atoms): from 11 s (200 k-points, light settings) to 23 s (588 k-points) on 4 vCPUs (AMD EPYC), summing to 2.0 min.", "r²SCAN single point, 5 runs (spin-polarised, light settings): from 13 s (9 atoms, 200 k-points) to 37 s (18 atoms, 144 k-points) on 16 vCPUs (AMD EPYC), summing to 2.2 min.", "r²SCAN relaxation (9 atoms, 225 k-points, 5 steps): 10 s on 16 vCPUs (AMD EPYC).", "r²SCAN single point with band energies (9 atoms, 243 k-points, bands at 146 k-points): 11 s on 16 vCPUs (AMD EPYC).", "Together these used 49 vCPU-minutes."]}}